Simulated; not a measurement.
{"formula": "MoAl5", "space_group": "R-3c", "property": "surface energy and work function", "of": {"face": "(0 0 0 1)", "terminations": ["MoAl2, with 3 Al at 2.18 Å beneath it as cut", "3 Al, with MoAl2 at 2.18 Å beneath it as cut"]}, "method": {"name": "r²SCAN on a slab", "program": "dft", "known_error": "In our r²SCAN tests, work functions were 0.2 eV too low on average and up to 0.7 (37 faces of 16 crystals), and five elements' mean surface energies within 21% of measurement; compounds' are untested."}, "notes": ["The surface stress is rough: in our test on one face of a metal, it went from 0.8 to 1.9 N/m with the mesh and the thickness.", "The cut breaks 28.8 Al–Al (2.71 to 2.76 Å) and 14.4 Mo–Al (2.71 Å) bonds per nm², for the two new faces together.", "The slab's two sides differ, so its energy and stress are their means, and any pair of numbers is in the order of the terminations.", "The slab is bare and stoichiometric. A learned potential (PET-OMat) chose its cut and starting positions, from which r²SCAN relaxed it, with its middle held. A reconstruction may have been missed, and no other thickness was tried.", "The remaining notes are on the crystal's structure and ground state.", "A real form can lie above another if it is made at high pressure or temperature. DFT can also misrank two forms, as r²SCAN puts rutile above anatase, and hcp Co above bcc."], "caution": "The crystal's structure or ground state is in some doubt; see the notes after the results.", "structure": {"cell": {"a": 4.904, "c": 26.196}, "sites": [["Mo", "6b", 0, 0, 0], ["Al", "12c", 0, 0, 0.169], ["Al", "18e", 0.344, 0, 0.25]], "relaxed_in": "r²SCAN", "starting_structure": "a measured one from the Crystallography Open Database", "slab": {"atoms": 24, "thickness_A": 17.5, "surface_cell": {"a": 4.9, "b": 4.9, "gamma": 120.0}}}, "values": {"mean_surface_energy_J_per_m2": 1.6, "work_function_eV": [4.22, 4.3], "mean_tensile_surface_stress_averaged_over_directions_N_per_m": 4.1, "outer_atoms_move_out_from_slab_middle_A": [{"Al": 0.15, "Mo": -0.16}, {"Al": 0.13}]}, "ground_state": {"method": "r²SCAN", "program": "dft", "energy_above_hull_meV_per_atom": 8, "magnetic_order": "none"}, "notes_on_the_results": {"notes": ["The remaining notes are on the crystal's structure and ground state.", "The crystal lies 8 meV per atom above another structure of this formula, a measured one (COD 1522874) in space group P6_322."]}, "run_times": {"this_property": ["The learned potential PET-OMat, first guess at the structure, which DFT may not use (12 atoms): 8 s on 4 vCPUs (AMD EPYC).", "The learned potential PET-OMat, screening and relaxations of candidate slabs, 3 runs (at most 112 atoms): from 61 s (1 face) to 3.5 min (14 faces) on 16 vCPUs (AMD EPYC), summing to 5.6 min.", "r²SCAN relaxation in a fixed cell, 5 runs (cell with vacuum): from 14 s (24 atoms, 64 k-points, 4 steps) to 64 s (72 atoms, 16 k-points, 6 steps) on 16 vCPUs (AMD EPYC), summing to 3.8 min.", "r²SCAN single point, 9 runs: from 11 s (24 atoms, 144 k-points, cell with vacuum) to 58 s (36 atoms, 72 k-points, cell with vacuum) on 16 vCPUs (AMD EPYC), summing to 5.1 min.", "Together these used 3.9 vCPU-hours.", "These runs were for 5 cuts of its faces together."]}}